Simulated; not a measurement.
{"formula": "HfSnO4", "space_group": "Cmmm", "property": "vacancy", "of": {"defect": "O vacancy", "site": ["O", "4i", 0, 0.3062, 0], "charge": 0}, "method": {"name": "r²SCAN supercell, relaxed in a fixed cell", "program": "dft", "known_error": "In 25 pure metals the vacancy's energy was 0.3 eV from the measured one on average and up to 1.1 eV off, and O's in twelve oxides 0.8 eV and up to 1.9; no alloy or metallic compound was checked, and of magnetic compounds only two oxides, whose O vacancies were 0.3 and 0.9 eV too high."}, "notes": ["It is in a supercell of 96 atoms that repeats every 11.6 Å.", "In the compound the chemical potential of O is at most its element's, and wherever it is lower, the vacancy costs less by as much.", "Only the neutral defect was calculated, though in a crystal with a gap a charged one may cost less.", "An element's sites are numbered in the order in which the structure lists them.", "The values leave out spin–orbit coupling.", "The remaining notes are on the crystal's structure and ground state.", "The gap in r²SCAN is typically 20 to 30% too narrow, by our tests."], "structure": {"cell": {"a": 6.779, "b": 6.831, "c": 3.201}, "sites": [["Hf", "2a", 0, 0, 0], ["Sn", "2c", 0.5, 0, 0.5], ["O", "4h", 0.1957, 0, 0.5], ["O", "4i", 0, 0.3062, 0]], "relaxed_in": "r²SCAN", "starting_structure": "a calculated one, made by putting other elements into a structure from the Materials Project or the Crystallography Open Database and relaxing it with the learned potential PET-OMat"}, "values": {"formation_energy_with_its_atom_put_in_its_element_eV": 4.92, "the_same_with_no_atom_moved_eV": 5.33, "element_as": "O₂ molecules", "change_of_net_moment_muB": 0.0}, "ground_state": {"method": "r²SCAN", "program": "dft", "energy_above_hull_meV_per_atom": 26, "magnetic_order": "none"}, "notes_on_the_results": {"notes": ["Of the sites that DFT relaxed, the cheapest is O2.", "Relaxing moves the nearest atoms: 2 Sn by 0.13 Å inwards; 1 Hf by 0.17 Å outwards.", "The crystal's gap in r²SCAN is 3.05 eV, and the vacancy leaves 2.0 electrons in it, about 1.3 eV above the valence band.", "A learned potential (PET-OMat) gave DFT its first guesses, and found no other low minimum by pushing the atoms around this vacancy. Also relaxed: O1, 0.47 eV higher (its largest move is Sn's 0.50 Å and its highest filled level lies about 1.0 eV above the valence band)."]}, "run_times": {"this_property": ["The learned potential PET-OMat, relaxations of a supercell with a vacancy (95 atoms, 2 defect positions): 79 s on 16 vCPUs (AMD EPYC).", "r²SCAN relaxation in a fixed cell, 4 runs (4 k-points): from 29 s (96 atoms, 5 steps) to 83 s (95 atoms, 9 steps) on 16 vCPUs (Intel Xeon), summing to 3.8 min.", "r²SCAN relaxation in a fixed cell (95 atoms, 4 k-points, 10 steps): 82 s on 4 vCPUs (Intel Xeon 6975P-C).", "r²SCAN single point, 8 runs (95 atoms): from 30 s (4 k-points, spin-polarised) to 61 s (16 k-points) on 16 vCPUs (Intel Xeon), summing to 5.8 min.", "r²SCAN single point, 5 runs: from 3 s (6 atoms, 64 k-points) to 92 s (95 atoms, 4 k-points) on 4 vCPUs (Intel Xeon), summing to 3.9 min.", "Together these used 3.3 vCPU-hours.", "Its runs, timed or not, include those on the perfect crystal, but not any shared ones behind its element's energy."]}}